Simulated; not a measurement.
{"formula": "CoRu2B2", "space_group": "P4/mbm", "property": "Mössbauer parameters", "of": {"nucleus": "99Ru"}, "method": {"name": "r²SCAN", "program": "dft", "known_error": "In our tests its isomer shifts missed 11 measured ones by 0.06 mm/s on average, of a range of 1.9."}, "notes": ["The parameters are for atoms at rest. Velocities are for the γ ray of 89.4 keV. The coupling is eQVzz, for the excited level's tabulated quadrupole moment Q of +231 mb (Stone, IAEA, INDC(NDS)-0833, 2021).", "The hyperfine field rests on the calculated magnetic order, leaves out its orbital and dipolar parts, which can be as large, and isn't given as a value. In our tests on two oxides, with parallel spins, it was 0.9 and 2.9 times the measured one.", "The isomer shift is against Ru metal, from the density at the nucleus by a straight line that is fitted to the measured shifts of 11 sites. Four of those are complex ions, which we calculated in salts of our own choice. We haven't compared this nucleus's calculated couplings with measured ones.", "The gradients are those of the magnetic state, whose order, uneven filling of the orbitals or slight distortion can give a site a gradient or an asymmetry that the structure's symmetry forbids.", "The remaining notes are on the crystal's structure and ground state.", "r²SCAN puts the magnetic metals Cr, Fe and Co too low in energy beside many of their compounds, so one that has been made can seem unstable, most of all where that element is among its competing phases.", "r²SCAN can give a metal moments that are too large, or that the real one lacks, and can choose the wrong order."], "structure": {"cell": {"a": 5.317, "c": 3.405}, "sites": [["Co", "2a", 0, 0, 0], ["Ru", "4h", 0.1784, 0.6784, 0.5], ["B", "4g", 0.3767, 0.8767, 0]], "relaxed_in": "r²SCAN", "starting_structure": "a calculated one from the Alexandria database"}, "values": {"sites": {"Ru": {"isomer_shift_mm_per_s": -0.29, "quadrupole_coupling_mm_per_s": -0.29, "Vzz_1e21_V_per_m2": -3.76, "asymmetry": 0.28, "Vzz_axis": "along c", "contact_hyperfine_field_T": null}}}, "ground_state": {"method": "r²SCAN", "program": "dft", "energy_above_hull_meV_per_atom": 103, "magnetic_order": "antiferromagnetic"}, "notes_on_the_results": {"notes": ["At Ru the calculation gives a contact hyperfine field of zero.", "By Löwdin's projections, Ru's d orbitals hold 7.17 electrons, and dxy + dx²−y² − (dxz + dyz)/2 − dz² is −0.14, with z along the axis of Vzz. These counts move charge from anions to cations, so they compare only between sites with like neighbours, and to about 0.03 electron. A positive imbalance makes Vzz more positive, but uneven p orbitals, which aren't counted, often outweigh it."]}, "run_times": {"this_property": ["r²SCAN single point with electric field gradients, 2 runs (20 atoms, spin-polarised): 23 s (490 k-points) and 40 s (972 k-points) on 16 vCPUs (AMD EPYC).", "r²SCAN single point (20 atoms, 490 k-points, spin-polarised): 49 s on 16 vCPUs (AMD EPYC).", "Together these used 30 vCPU-minutes."]}}